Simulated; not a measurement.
{"formula": "GdMnO3", "space_group": "Pnma", "property": "sound speeds, the Debye temperature, and rough estimates of the thermal conductivity", "method": {"name": "Christoffel's equation for sound, starting from the crystal as relaxed in optB88-vdW", "program": "VASP 6.6.1", "in_general": "The elastic constants, from strained cells in the ground state's own method, give the speeds and the Debye temperature. Cahill's model gives the conductivity of a glass, and Slack's formula a rough one for the crystal, with no scattering calculated and the anharmonicity guessed from Poisson's ratio. In our test on 51 measured crystals, with r²SCAN's elastic constants, Slack's was typically off by a factor of 2.6, either way. The ground state's own program gives the stresses. Our own scripts fit the elastic constants to them, and apply the published formulas.", "caveats": ["The ground state's runs didn't search the filling of the open d or f shell, so a state of lower energy, perhaps with a gap, may have been missed."]}, "values": {"longitudinal_sound_speed_of_a_polycrystal_in_km/s": null, "shear_sound_speed_of_a_polycrystal_in_km/s": null, "Debye_mean_of_the_sound_speeds_in_km/s": null, "highest_sound_speed_in_any_direction_in_km/s": null, "lowest_sound_speed_in_any_direction_in_km/s": null, "acoustic_impedance_of_a_polycrystal_in_MRayl": null, "Debye_temperature_from_the_elastic_constants_in_K": null, "least_lattice_thermal_conductivity_at_300_K_by_Cahill's_model_in_W/(m_K)": null, "lattice_thermal_conductivity_at_300_K_by_Slack's_formula_in_W/(m_K)": null}, "structure": {"cell": {"a": 5.68, "b": 7.612, "c": 5.333}, "sites": [["Gd", "4c", 0.0702, 0.25, 0.4831], ["Mn", "4a", 0, 0, 0], ["O", "4c", 0.4705, 0.25, 0.6], ["O", "8d", 0.193, 0.551, 0.7007]], "relaxed_in": "optB88-vdW", "starting_structure": "a measured one from the Crystallography Open Database"}, "notes_on_the_results": {"notes": ["Sound, from the elastic constants by VASP's optB88-vdW: not settled, since a strained cell's calculation failed."]}, "run_times": {"this_calculation": ["The learned potential PET-OMat, finite-difference Hessian to precondition DFT's relaxation, 6 runs (20 atoms): 8 to 9 s each on 4 vCPUs (AMD EPYC), summing to 49 s.", "VASP, optB88-vdW relaxation in a fixed cell for the elastic constants, unfinished (20 atoms, 880 k-points, spin-polarised): 5.0 h on 32 vCPUs (Intel Xeon).", "Together these used 160 vCPU-hours."]}}